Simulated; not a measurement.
{"formula": "Zn2SnO4", "space_group": "P4_122", "property": "a dopant's or impurity's charge states, levels and formation energy", "of": {"defect": "Co on Sn's site"}, "series": ["Guests on Sn's site in Zn2SnO4 (P4_122)", "Co on Sn's site in different crystals"], "results": {"r²SCAN": {"method": {"name": "r²SCAN supercell at one k-point, searched from several starting structures in PBEsol, corrected for its size, and set against HSE06's band edges, with the energies of the states that are stable or nearly so from a larger supercell of 280 atoms", "program": "VASP 6.6.1 for the supercells and the alignment of the band edges, and our DFT code for the host's permittivities, gap in HSE06 and competing phases, with our own scripts for the search, the relaxations and the size correction", "known_error": "As it's run here, against 45 measured levels of 3d metals on a site (19 in Si or Ge), this method was 0.21 eV off on average, or 17% of the gap (101% at worst), and mostly too high, where guessing mid-gap is 24% off. Any that it didn't find in the gap (8) count as at its edge. That missed our pass mark, since it often mistook the change from one guest to another. As it's run here, 30 levels of 3d metals were 0.19 eV from measured ones on average, or 22% of their mean depth, and mostly too high. Any that it didn't find in the gap (1) count as at its edge. The tests of the method as it's run here weren't blind: the calculation, and our rules for which values count, were refined after results on those cases had been seen, though nothing was fitted to them. With earlier builds and no larger supercell, a blind test passed our mark on 28 levels of Ti to Cu, nearly all in tetrahedral semiconductors, whose depths were 0.18 eV from measured ones on average (21% of the mean depth), though both in gaps of over 3.5 eV were 0.8 eV too high. Formation energies were checked only for 8 interstitial 3d metals in Si, and were 0.43 eV (16%) from measured ones on average, and mostly too low.", "formation_energies": "They are VASP's, all lowered by 0.04 eV, which is our DFT code's difference from it on single points at a charge of 0, each with its own elements. That is because VASP's PAW files here are lighter."}, "values": {"host_band_gap_in_HSE06_eV": 3.27, "stable_charges": [1, 0, -1], "further_charges_may_be_stable": true, "transition_levels": [{"charges": "+1/0", "above_valence_band_eV": 0.96, "below_conduction_band_eV": 2.31}, {"charges": "0/-1", "above_valence_band_eV": 1.99, "below_conduction_band_eV": 1.28}], "formation_energy_with_fermi_level_at_valence_band_top_eV": {"+1": 0.23, "0": 1.19, "-1": 3.17}, "formation_energy_with_fermi_level_in_mid_gap_eV": 1.19, "growth_for_these_energies": {"favours_the_defect": "most", "chemical_potentials_from_elements_at_0_K_eV": {"Co": -2.0, "Sn": -3.41}, "in_equilibrium_with": ["the phases into which the crystal would decompose, in its place", "O₂ gas at 1000 K and 1 bar", "solid ZnCo₂O₄ from the Materials Project", "solid ZnO from the Materials Project", "solid SnO₂ from the Materials Project"]}, "unpaired_electrons": {"+1": 2, "0": 1, "-1": 0}, "capture_of_a_carrier": {"charge_before": -1, "captures": "hole", "zero_phonon_line_eV": 1.99, "relaxation_energy_eV": 0.57, "mean_phonon_energy_meV": 63, "huang_rhys_factor": 9.1, "classical_barrier_to_nonradiative_capture_eV": 0.87, "emission_peak_if_radiative_eV": 1.41, "emission_width_at_300_K_eV": 0.49}}, "bader_charges": {"method": "Bader's partition of r²SCAN's density in our DFT code, on VASP's structures and spins, in units of e. They are usually much smaller than formal charges.", "by_the_cell's_charge": {"+3": {"guest": 1.55, "atom_that_it_replaces": 2.53, "nearest_neighbours": [{"element": "O", "count": 6, "mean_charge": -0.96, "in_the_perfect_crystal": -1.31}]}, "+1": {"guest": 1.72, "atom_that_it_replaces": 2.53, "nearest_neighbours": [{"element": "O", "count": 6, "mean_charge": -1.12, "in_the_perfect_crystal": -1.31}]}, "0": {"guest": 1.67, "atom_that_it_replaces": 2.53, "nearest_neighbours": [{"element": "O", "count": 6, "mean_charge": -1.17, "in_the_perfect_crystal": -1.31}]}, "−1": {"guest": 1.49, "atom_that_it_replaces": 2.53, "nearest_neighbours": [{"element": "O", "count": 6, "mean_charge": -1.23, "in_the_perfect_crystal": -1.31}]}}}, "second_code": {"method": "Our DFT code repeated the stable states in r²SCAN as single points on VASP's structures and spins, with its own PAW files and its own energies of the elements. It then searched each for a lower electronic state, with the spin free and the atoms held. The structures, the band edges, any change in a larger supercell and any hydrogen-like estimate are taken from the first calculation, so those aren't checked.", "levels_above_valence_band": {"(+1/0)": {"VASP_eV": 0.96, "dft_eV": 0.98, "difference_as_percent_of_the_gap": 0.6}, "(0/−1)": {"VASP_eV": 1.99, "dft_eV": 2.08, "difference_as_percent_of_the_gap": 3.0}}, "formation_energy_from_the_elements_in_mid_gap": {"VASP_eV": 2.64, "dft_eV": 2.6, "difference_as_percent": -1.6}, "search_by_charge": {"+3": "It found a state 0.37 eV below its first run, with a net moment of 2.0 μB.", "+1": "It found no state more than 0.05 eV lower.", "0": "It found no state more than 0.05 eV lower.", "−1": "It found no state more than 0.05 eV lower."}}, "g0w0": {"method": "Our DFT code ran G₀W₀ from r²SCAN, without spin–orbit coupling, on the host's own cell, with a k-mesh of 3×3×2, and on the defect's closed shells, with the supercell's 112 sites and one k-point. A closed shell's quasiparticle gives the level with the atoms held, and our own code corrects that for the cell's size, taking its charge as a point. VASP's energy of the relaxation that follows is added where an electron leaves, and subtracted where one arrives. A level that takes several electrons at once is the mean of its steps. These levels weren't converged in the cell's size or checked against measurements, and a d or f level can depend strongly on the functional from which G₀W₀ starts.", "host's_gap_eV": 3.85, "levels": {"(0/−1)": {"r²SCAN's_level_as_percent_of_HSE06's_gap": 61, "G₀W₀'s_level_above_its_valence_band_eV": 2.17, "as_percent_of_its_gap": 56, "steps": [{"from_charge": -1, "to_charge": 0, "G₀W₀'s_level_with_the_atoms_held_eV": 1.62, "r²SCAN's_relaxation_energy_eV": 0.57, "change_in_a_larger_supercell_eV": -0.02}]}}}}, "HSE06": {"method": {"name": "HSE06 supercell at one k-point, with the atoms relaxed from where r²SCAN left them after a search in PBEsol, and also from where the other hybrid did, and corrected for its size, with r²SCAN's changes of energy in a larger supercell of 280 atoms", "program": "Our DFT code, after the semilocal runs in VASP 6.6.1, with our own scripts for the search, the relaxations and the size correction", "known_error": "As it's run here, against 45 measured levels of 3d metals on a site (19 in Si or Ge), this method was 0.18 eV off on average, or 16% of the gap (101% at worst), where guessing mid-gap is 24% off. Any that it didn't find in the gap (7) count as at its edge. That missed our pass mark, since it often mistook the change from one guest to another. As it's run here, 30 levels of 3d metals were 0.18 eV from measured ones on average, or 21% of their mean depth. Any that it didn't find in the gap (5) count as at its edge. The tests of the method as it's run here weren't blind: the calculation, and our rules for which values count, were refined after results on those cases had been seen, though nothing was fitted to them."}, "values": {"host_band_gap_eV": 3.31, "stable_charges": null, "transition_levels": [{"charges": "+3/0", "above_valence_band_eV": null, "below_conduction_band_eV": null}, {"charges": "0/-1", "above_valence_band_eV": 1.59, "below_conduction_band_eV": 1.72}], "capture_of_a_carrier": {"charge_before": 0, "captures": "electron", "zero_phonon_line_eV": 1.72, "relaxation_energy_eV": 0.68, "mean_phonon_energy_meV": 68, "huang_rhys_factor": 10.0, "classical_barrier_to_nonradiative_capture_eV": 0.39, "emission_peak_if_radiative_eV": 1.04, "emission_width_at_300_K_eV": 0.55}}}, "DD-RSH-CAM": {"method": {"name": "DD-RSH-CAM supercell at one k-point, with the atoms relaxed from where r²SCAN left them after a search in PBEsol, and also from where the other hybrid did, and corrected for its size, with r²SCAN's changes of energy in a larger supercell of 280 atoms", "program": "Our DFT code, after the semilocal runs in VASP 6.6.1, with our own scripts for the search, the relaxations and the size correction", "known_error": "As it's run here, against 42 measured levels of 3d metals on a site (19 in Si or Ge), this method was 0.23 eV off on average, or 19% of the gap (89% at worst), where guessing mid-gap is 24% off. Any that it didn't find in the gap (7) count as at its edge. That missed our pass mark, since it often mistook the change from one guest to another. It gave no value for 3 more. As it's run here, 27 levels of 3d metals were 0.44 eV from measured ones on average, or 51% of their mean depth. We count that as a miss. Any that it didn't find in the gap (7) count as at its edge. It gave no value for 3 more, which may be the harder ones. The tests of the method as it's run here weren't blind: the calculation, and our rules for which values count, were refined after results on those cases had been seen, though nothing was fitted to them."}, "values": {"host_band_gap_eV": 4.78, "stable_charges": null, "transition_levels": [{"charges": "+3/+1", "above_valence_band_eV": null, "below_conduction_band_eV": null}, {"charges": "+1/0", "above_valence_band_eV": 1.76, "below_conduction_band_eV": 3.02}, {"charges": "0/-1", "above_valence_band_eV": 2.03, "below_conduction_band_eV": 2.75}], "capture_of_a_carrier": {"charge_before": 0, "captures": "electron", "zero_phonon_line_eV": 2.75, "relaxation_energy_eV": 1.5, "mean_phonon_energy_meV": 45, "huang_rhys_factor": 33.6, "classical_barrier_to_nonradiative_capture_eV": 0.26, "emission_peak_if_radiative_eV": 1.25, "emission_width_at_300_K_eV": 0.73}}}}, "formation_energy_from_the_elements_in_mid_gap": {"about": "The guest comes from its element at 0 K, and any atom that it replaces returns to its own, so no compound limits their chemical potentials. The Fermi level is in the middle of HSE06's gap, and each method has its own lowest charge there. The elements have r²SCAN's structures and magnetic orders in each method, but for weak moments and moves worth under 0.05 eV, and any change that r²SCAN found in a larger supercell is added in each. Unless it's noted otherwise, the r²SCAN and rev-vdW-DF2 values are VASP's, shifted by our DFT code's difference from it on single points in r²SCAN. The HSE06 value comes from the same code and supercells as its levels, with no dispersion forces. The rev-vdW-DF2 value comes from single points in VASP on r²SCAN's structures and spins, at each charge within 0.5 eV of the lowest in r²SCAN. HSE06's and rev-vdW-DF2's formation energies haven't been checked against measurements.", "r²SCAN": {"program": "VASP, shifted towards our DFT code", "charge": 0, "energy_eV": 2.6}, "HSE06": {"no_value": "It isn't settled in this method."}, "rev-vdW-DF2": {"program": "VASP, shifted towards our DFT code", "charge": 0, "energy_eV": 2.38}, "agreement": {"on_the_sign": "they agree", "spread_eV": 0.22, "spread_as_percent_of_the_mean_size": 9}}, "explaining_quantities": {"about": "These are for the first supercell, and the charges that came out stable, except those whose energy is only an estimate. Each functional relaxes from the last one's structure, and stops once it's predicted to gain under 8 meV more (16 in r²SCAN, after its first step), so distances may be a few hundredths of an Å off its own minimum, or still the last one's. One k-point can split bonds that should be equal, by as much as 6% for a soft centre in a narrow gap, and so a splitting of that size doesn't show a real distortion. A guest's move off its site may be false too. Orbitals are Kohn–Sham ones at the supercell's one k-point, which misses the band edges, and count from that functional's own valence-band top with no correction for the cell's charge, so they aren't transition levels. The nearest atoms needn't all be bonded.", "host_band_edges_on_r²SCAN's_structure_with_the_mean_potentials_aligned": {"r²SCAN": {"valence_band_top_eV": 0.0, "conduction_band_bottom_eV": 2.01}, "HSE06": {"valence_band_top_eV": -0.96, "conduction_band_bottom_eV": 2.31}}, "host_static_permittivity_in_r²SCAN_principal_values": [10.9, 10.9, 10.9], "r²SCAN": {"moments_and_shares": "within VASP's atomic spheres", "nearest_atoms_of_the_replaced_atom_Å": {"O": [2.04, 2.04, 2.08, 2.08, 2.11, 2.11]}, "by_charge": {"+3": {"is_settled": false, "nearest_atoms_Å": {"O": [1.86, 1.86, 1.9, 1.9, 1.94, 1.94]}, "guest_off_its_site_Å": 0.22, "largest_move_of_a_host_atom_Å": 0.79, "the_cell's_moment_μB": 0, "highest_filled_orbital": {"eV": -0.06, "percent_on_the_guest": 14}, "lowest_empty_orbital": {"eV": -0.05, "percent_on_the_guest": 33}}, "+1": {"nearest_atoms_Å": {"O": [1.84, 1.85, 1.91, 1.92, 1.95, 1.95]}, "guest_off_its_site_Å": 0.03, "largest_move_of_a_host_atom_Å": 0.22, "the_cell's_moment_μB": 2, "moment_on_the_guest_μB": 1.19, "highest_filled_orbital": {"eV": -0.05, "percent_on_the_guest": 0}, "lowest_empty_orbital": {"eV": 0.19, "percent_on_the_guest": 51}}, "0": {"nearest_atoms_Å": {"O": [1.87, 1.87, 1.94, 1.94, 1.94, 1.95]}, "guest_off_its_site_Å": 0.05, "largest_move_of_a_host_atom_Å": 0.2, "the_cell's_moment_μB": 1, "moment_on_the_guest_μB": 0.89, "highest_filled_orbital": {"eV": 0.11, "percent_on_the_guest": 32}, "lowest_empty_orbital": {"eV": 0.99, "percent_on_the_guest": 76}}, "-1": {"nearest_atoms_Å": {"O": [1.96, 1.96, 1.98, 1.98]}, "guest_off_its_site_Å": 0.07, "largest_move_of_a_host_atom_Å": 0.15, "the_cell's_moment_μB": 0, "highest_filled_orbital": {"eV": 0.92, "percent_on_the_guest": 74}, "lowest_empty_orbital": {"eV": 2.82, "percent_on_the_guest": 1}}}}, "HSE06": {"moments_and_shares": "Hirshfeld's and Voronoi's, in our DFT code", "nearest_atoms_of_the_replaced_atom_Å": {"O": [2.03, 2.03, 2.07, 2.07, 2.1, 2.1]}, "by_charge": {"+3": {"is_settled": false, "nearest_atoms_Å": {"O": [1.77, 1.77, 1.91, 1.91]}, "guest_off_its_site_Å": 0.33, "largest_move_of_a_host_atom_Å": 0.87, "the_cell's_moment_μB": 2, "moment_on_the_guest_μB": 0.94, "highest_filled_orbital": {"eV": -0.03, "percent_on_the_guest": 0}, "lowest_empty_orbital": {"eV": 1.52, "percent_on_the_guest": 1}}, "0": {"is_settled": false, "nearest_atoms_Å": {"O": [1.86, 1.86, 1.92, 1.92]}, "guest_off_its_site_Å": 0.05, "largest_move_of_a_host_atom_Å": 0.2, "the_cell's_moment_μB": 1, "moment_on_the_guest_μB": 1.11, "highest_filled_orbital": {"eV": 0.04, "percent_on_the_guest": 1}, "lowest_empty_orbital": {"eV": 3.11, "percent_on_the_guest": 80}}, "-1": {"is_settled": false, "nearest_atoms_Å": {"O": [1.92, 1.92, 1.95, 1.95, 1.98, 1.98]}, "guest_off_its_site_Å": 0.06, "largest_move_of_a_host_atom_Å": 0.14, "the_cell's_moment_μB": 0, "highest_filled_orbital": {"eV": 0.38, "percent_on_the_guest": 32}, "lowest_empty_orbital": {"eV": 4.12, "percent_on_the_guest": 0}}}}, "DD-RSH-CAM": {"moments_and_shares": "Hirshfeld's and Voronoi's, in our DFT code", "nearest_atoms_of_the_replaced_atom_Å": {"O": [2.01, 2.02, 2.06, 2.06, 2.09, 2.09]}, "by_charge": {"+3": {"is_settled": false, "nearest_atoms_Å": {"O": [1.85, 1.85, 1.89, 1.89, 2.62, 2.63]}, "guest_off_its_site_Å": 0.64, "largest_move_of_a_host_atom_Å": 1.09, "the_cell's_moment_μB": 2, "moment_on_the_guest_μB": 3.35, "highest_filled_orbital": {"eV": -0.02, "percent_on_the_guest": 0}, "lowest_empty_orbital": {"eV": 4.06, "percent_on_the_guest": 2}}, "+1": {"is_settled": false, "nearest_atoms_Å": {"O": [1.94, 2.01, 2.01, 2.04, 2.06]}, "guest_off_its_site_Å": 0.13, "largest_move_of_a_host_atom_Å": 0.25, "the_cell's_moment_μB": 6, "moment_on_the_guest_μB": 3.43, "highest_filled_orbital": {"eV": -0.03, "percent_on_the_guest": 0}, "lowest_empty_orbital": {"eV": 3.9, "percent_on_the_guest": 3}}, "0": {"is_settled": false, "nearest_atoms_Å": {"O": [1.89, 1.99, 2.01, 2.01, 2.04, 2.13]}, "guest_off_its_site_Å": 0.11, "largest_move_of_a_host_atom_Å": 0.21, "the_cell's_moment_μB": 3, "moment_on_the_guest_μB": 3.4, "highest_filled_orbital": {"eV": 0.07, "percent_on_the_guest": 0}, "lowest_empty_orbital": {"eV": 4.13, "percent_on_the_guest": 1}}, "-1": {"is_settled": false, "nearest_atoms_Å": {"O": [1.95, 1.95, 2.04, 2.04, 2.06, 2.06]}, "guest_off_its_site_Å": 0.01, "largest_move_of_a_host_atom_Å": 0.1, "the_cell's_moment_μB": 4, "moment_on_the_guest_μB": 3.42, "highest_filled_orbital": {"eV": 0.36, "percent_on_the_guest": 0}, "lowest_empty_orbital": {"eV": 5.61, "percent_on_the_guest": 0}}}}}, "structure": {"host": {"relaxed_in": "r²SCAN", "relaxed_by": "our DFT code", "cell": {"a": 6.133, "c": 8.615}, "sites": [["Zn", "4a", 0, 0.225, 0], ["Zn", "4c", 0.2538, 0.2538, 0.375], ["Sn", "4b", 0.5, 0.2339, 0], ["O", "8d", 0.0103, 0.2554, 0.7561], ["O", "8d", 0.2574, 0.4776, 0.9901]], "starting_structure": "a calculated one from the Alexandria database"}, "defect_in_r²SCAN": {"supercell_vectors_Å": [[6.133, 6.133, -8.615], [6.133, -6.133, -8.615], [-6.133, 6.133, -8.615]], "the_16_nearest_atoms_from_the_guest_by_charge_Å": {"+3, not settled": [["O", -1.42, 1.2, -0.03], ["O", 1.42, 1.2, 0.03], ["O", 0.73, -1.76, -0.01], ["O", -0.73, -1.76, 0.01], ["O", 0.11, -0.05, 1.93], ["O", -0.11, -0.05, -1.93], ["Sn", -1.57, 1.42, -2.15], ["Sn", 1.58, 1.41, 2.14], ["Zn", -3.11, -0.1, -0.02], ["Zn", 3.12, -0.1, 0.02], ["Zn", -1.55, -1.63, -2.2], ["Zn", 1.56, -1.63, 2.2], ["Zn", -1.51, 2.93, 1.11], ["Zn", 1.51, 2.93, -1.11], ["Zn", -1.49, -0.1, 3.19], ["Zn", 1.49, -0.1, -3.19]], "+1": [["O", 1.33, -1.27, 0.0], ["O", -1.34, -1.27, -0.02], ["O", 0.08, 0.11, 1.91], ["O", -0.09, 0.1, -1.91], ["O", -1.37, 1.38, -0.04], ["O", 1.37, 1.38, 0.04], ["Zn", 3.03, -0.06, -0.04], ["Zn", -3.03, -0.07, 0.03], ["Zn", 1.62, -1.46, 2.13], ["Zn", -1.62, -1.46, -2.13], ["Sn", 1.58, 1.59, 2.11], ["Sn", -1.59, 1.59, -2.11], ["Zn", -1.48, -2.97, 1.07], ["Zn", 1.47, -2.98, -1.08], ["Zn", -1.51, 0.09, 3.19], ["Zn", 1.5, 0.09, -3.2]], "0": [["O", 1.35, -1.3, 0.02], ["O", -1.35, -1.3, -0.02], ["O", -1.37, 1.38, -0.05], ["O", 1.37, 1.38, 0.05], ["O", 0.11, 0.06, 1.94], ["O", -0.11, 0.06, -1.94], ["Zn", -3.02, -0.1, 0.02], ["Zn", 3.02, -0.1, -0.02], ["Zn", 1.61, -1.47, 2.11], ["Zn", -1.61, -1.47, -2.11], ["Sn", 1.58, 1.55, 2.12], ["Sn", -1.58, 1.55, -2.12], ["Zn", -1.47, -2.97, 1.06], ["Zn", 1.47, -2.97, -1.06], ["Zn", -1.49, 0.06, 3.17], ["Zn", 1.48, 0.07, -3.17]], "-1": [["O", 1.38, -1.35, 0.03], ["O", -1.38, -1.35, -0.03], ["O", 0.1, 0.05, 1.96], ["O", -0.11, 0.05, -1.96], ["O", 1.42, 1.38, 0.05], ["O", -1.42, 1.38, -0.05], ["Zn", -2.97, -0.13, 0.04], ["Zn", 2.97, -0.13, -0.05], ["Zn", 1.59, -1.49, 2.06], ["Zn", -1.6, -1.49, -2.07], ["Sn", 1.57, 1.53, 2.09], ["Sn", -1.58, 1.53, -2.1], ["Zn", 1.47, -2.97, -1.04], ["Zn", -1.47, -2.97, 1.04], ["Zn", -1.47, 0.05, 3.16], ["Zn", 1.47, 0.05, -3.16]]}}}, "notes": {"on all the methods": ["Charges from +3 to −1 were calculated, in a supercell of 112 atoms whose images lie 12.2 Å apart. There, at one mean-value k-point, away from Γ, VASP relaxed 79 defect structures with PBEsol, and then, with r²SCAN, the best at each charge that the defect held. A relaxation stops, often at its first step in the second functional, once it is predicted to gain under 4 meV more in the first or 8 meV in the second (16 after its first step), and that gain is counted. One that runs out of steps may have up to 50 meV left. The size correction (after Kumagai and Oba) uses a static permittivity of 10.9. Of the structures in PBEsol, 24 began from random distortions, at charges of +3, +1, 0 and −1. Where PBEsol left other forms near the best there, the lowest few were relaxed in r²SCAN too. That stage found no clearly lower state that is counted.", "No charge more positive than +3 was calculated, though it may reach one, so a level may be missing, and the formation energy too high.", "Only the nearest neighbours are listed, so longer bonds may be left out.", "Every value leaves out spin–orbit coupling, which in r²SCAN hardly changes the host's gap.", "The host was relaxed with its symmetry kept. On a coarser k-mesh that both codes took, VASP's gap with the supercell's PAW files differs from our DFT code's in HSE06 by −0.052 eV (−1.6%), and in DD-RSH-CAM by −0.070 eV (−1.5%). The conduction-band bottom is set by our DFT code's gap, so depths below it from VASP's cells would change by as much against VASP's own.", "DD-RSH-CAM's share of exact exchange comes from the electronic permittivity in r²SCAN, and wasn't made self-consistent. Fitted to the screening in the random-phase approximation on r²SCAN's bands, its inverse range is 1.46 Å⁻¹.", "The search can still miss a lower structure. In 91 settled defects of a random sample, twelve further random starting structures at each charge that they held lowered the least energy at some Fermi level by over 0.1 eV in 11, in r²SCAN's first supercell. The median of those falls was 0.4 eV (17% of the gap), and the largest 1.9 eV. Counting unstable charges too, 27 of 424 states fell by over 0.1 eV. This record's values include no such further random structures.", "To scale any error here, 0.1 eV is 3.1% of this crystal's gap in HSE06. The tests and other runs of ours that the methods' notes cite mostly used earlier builds of the programs."], "on r²SCAN": ["At a charge of +3, r²SCAN in our DFT code has a state with a net moment of 2.0 μB that lies 0.37 eV lower on the same structure. It has a carrier in a wide orbital, which that functional's narrow gap favours, so it may be false.", "At a charge of +3, HSE06's search found another spin lower, by up to 1.26 eV. That may not have been run or counted in r²SCAN, so its energy there may be too high, and a level wrong or missing.", "Aligned by the mean electrostatic potential, HSE06's valence-band top lies 0.96 eV below r²SCAN's, and its conduction-band bottom 0.30 eV above r²SCAN's, whose gap is 2.01 eV with the supercell's settings. Unless it is said below, a deep level stays put while those edges move, so its depth changes by that edge's shift.", "With r²SCAN, VASP also relaxed the states that are stable or nearly so in a larger supercell, of 280 atoms whose images lie 16.2 Å apart, and corrected them likewise. That changed their energies by −0.19 eV at +3, −0.06 eV at +1, −0.03 eV at 0 and −0.04 eV at −1. The results include those changes, while the structures and the relaxation that follows a capture are the first cell's. Any other charge takes the change of the nearest one that was repeated. Counting from the valence-band top, the first cell alone gave (+3/+1) unsettled at 0.02 eV; (+1/0) at 0.93 eV; (0/−1) at 2.00 eV.", "At a charge of 0, with one unpaired electron and 79% of the atoms' spin on one Co, it has 6 O at 1.87 to 1.95 Å, where Sn had 6 O at 2.03 to 2.11 Å. At a charge of +1, with two unpaired electrons and 61% of the atoms' spin on one Co, it has 6 O at 1.84 to 1.95 Å, where Sn had 6 O at 2.03 to 2.11 Å. At a charge of +3, it has 6 O at 1.86 to 1.94 Å, where Sn had 6 O at 2.03 to 2.11 Å, and 2 O atoms have moved 0.8 Å off their sites, and two O have formed a bond of 1.46 Å.", "These energies put the crystal 7 meV per atom above its competing phases of other formulas, which is within the functional's error, so it is taken as level with them, which narrows the chemical potentials' range or fixes them.", "At a charge of −1 the defect can capture a hole from the valence-band top, which frees 1.99 eV. The atoms then move, by 1.2 amu^½ Å in mass-weighted distance, and give 0.57 eV to phonons, so the emission peaks at 1.41 eV. Of that relaxation, 0.29 eV is the correction for the cell's size, mostly for the ions' polarisation beyond it. The motion and its forces are only those within the cell. By the forces that set off that motion, the phonons' mean energy is 63 meV, and so the Huang–Rhys factor is 9.1. That makes the band 0.45 eV wide at half its height in the cold, and 0.49 eV at 300 K. The two states' parabolas cross 0.87 eV up, which is the classical barrier to capture without light. Any error in HSE06's gap passes into these energies. Stiff modes rule the phonons' mean energy, so the Huang–Rhys factor is a lower bound. This isn't the light of a transition within Co's own d or f shells, which wasn't calculated. The hole is taken from its band's edge, though by this method it first traps itself in this crystal, by 0.42 eV, which would lower the zero-phonon line by as much. In our tests of an earlier version of this method in GaN, emission peaks were 0.15 to 0.9 eV too low, or 4 to 26% of its gap.", "Where Co has a partly filled d or f shell, its levels are less sure, since r²SCAN misplaces such a shell. At a charge of +3 a state with four unpaired electrons lay lowest in PBEsol, but had some of its charge in a band. So the one that was kept, with no unpaired electrons, may be an excited state, and that charge more stable than it seems. The search stops at a charge of −1, though the defect may have room for more electrons. So a level may be missing, and the formation energy too high where the Fermi level is high. Runs beyond it were made, but some didn't settle or moved atoms too far out for this cell.", "These further numbers aren't settled. A state at a charge of +2 isn't counted, since some of the charge is in a band. If it is counted, then by r²SCAN's own states, at +3, +2, +1, 0 and −1, the metastable (+3/+2) lies 0.43 eV above the valence-band top. A carrier in a wide orbital is counted from its band edge there, and moves with it from r²SCAN to HSE06. The energy of so spread a hole depends on the cell. At its one k-point, the perfect crystal's highest filled level lies 0.05 eV below the valence-band top.", "At a charge of +3, but for the move of the valence-band top to HSE06's, holes are bound hardly more deeply than a lone one is in the perfect crystal, if at all. So that charge isn't counted. But it may be real, since it has a new bond between the host's own O atoms, which in r²SCAN came out 0.36 eV lower than the lowest that we found in the perfect crystal. Whether a charge more positive than +1 is stable isn't known, since that turns on an energy that this method can't give.", "These numbers aren't settled, and are only for information. With the Fermi level at the valence-band top, the formation energy came out at 0.06 eV at a charge of +3. Counted from the valence-band top, the runs put the level (+3/+1) at 0.09 eV.", "O₂ is taken as no richer than at 1000 K and 1 bar, and all else is at 0 K. With the Fermi level less than 0.10 eV below the conduction-band bottom its energy is below zero, so it would form until it had pushed the Fermi level back.", "The level (+1/0) lies inside r²SCAN's own valence band, and would leave the gap if it moved with that edge to HSE06's. HSE06 often makes so wide a gap too narrow, by a few tenths of an eV or, in the widest, by over 2 eV, so levels may lie further from one edge or both than is given, and one just inside the true gap may be missed. The edges' error also passes into the formation energies of charged states, and of those with a shallow or localised carrier.", "The chemical potentials rest on energies at 0 K in r²SCAN, by our DFT code, of the elements, the host and any competing phases, each relaxed within its symmetry and searched for lower magnetic states in small cells. Those phases were picked from lists of known and predicted crystals by earlier calculations and learned potentials' estimates, so one may have been missed. Unmeasured cells that seem to be only the host with a little of the guest weren't counted.", "The potentials depend on a compound of which our lists have no measured structure. If it isn't really so stable, the defect would usually cost less."], "on HSE06": ["Our DFT code then relaxed the perfect cell and ten of the defect's structures in HSE06, on the same lattice. The perfect cell's atoms moved by up to 0.02 Å, which gained 0.13 eV, and the defect's structures were given the same moves beforehand. The valence-band top and the gap of 3.31 eV are HSE06's by our DFT code for the crystal's own cell, whose atoms were relaxed likewise, but on a k-mesh and with its symmetry kept. That widened the gap by 0.04 eV.", "The study in r²SCAN has these doubts. At a charge of +3, but for the move of the valence-band top to HSE06's, holes are bound hardly more deeply than a lone one is in the perfect crystal, if at all. So that charge isn't counted. But it may be real, since it has a new bond between the host's own O atoms, which in r²SCAN came out 0.36 eV lower than the lowest that we found in the perfect crystal. Whether a charge more positive than +1 is stable isn't known, since that turns on an energy that this method can't give. The hybrid started only from its structures and what those became in the other hybrid, so a level beside a charge of +3 isn't settled here either.", "At each structure's end our DFT code searched for a lower electronic state, with the net spin free. The atoms were held in that search, so it can miss a state that is lower only once they have moved. At a charge of +3 the state that counts is that search's, with two unpaired electrons, and lies 1.26 eV below the state with no net spin from which the search began, which is part of its gain on relaxing.", "At a charge of +3 the defect was also relaxed from the structure and spin that it has in DD-RSH-CAM, which gave no clearly lower state that it holds tightly. At a charge of +1 the defect was also relaxed from the structure and spin that it has in DD-RSH-CAM, which gave no clearly lower state that it holds tightly. At a charge of 0 the defect was also relaxed from the structure and spin that it has in DD-RSH-CAM, which gave no clearly lower state that it holds tightly. At a charge of −1 the defect was also relaxed from the structure and spin that it has in DD-RSH-CAM, which gave no clearly lower state that it holds tightly.", "With r²SCAN, VASP also relaxed the states that are stable or nearly so in a larger supercell, of 280 atoms whose images lie 16.2 Å apart, and corrected them likewise. That changed their energies by −0.19 eV at +3, −0.06 eV at +1, −0.03 eV at 0 and −0.04 eV at −1. HSE06 wasn't run in that cell, and its energies at those charges are given the same changes. Any other charge takes the change of the nearest one that was repeated.", "As the Fermi level rises through the gap, the defect's charge seems to go from +3 to 0, then −1. (+3/0) isn't settled: at a charge of +2, a further electron may well be held like the one before it, but this method can't show by how much. Whatever that state's energy, the charges +3 and +1 cross 0.45 eV above the valence-band top and 2.86 eV below the conduction-band bottom. The charge of 0 may not be stable at all, since the state at a charge of +2 may lie lower. (0/−1) lies 1.59 eV above the valence-band top and 1.72 eV below the conduction-band bottom.", "Counting from the valence-band top, the study from r²SCAN's energies, in HSE06's gap of 3.27 eV on r²SCAN's structure, has (+3/+1) unsettled at 0.09 eV; (+1/0) at 0.96 eV; (0/−1) at 1.99 eV. Not all of that study's levels are settled.", "At a charge of −1, it has 6 O at 1.92 to 1.98 Å, where Sn had 6 O at 2.02 to 2.10 Å.", "The defect's own relaxation in HSE06 gained 1.49 eV at +3, 0.09 eV at +1, 0.03 eV at 0 and 0.02 eV at −1.", "At a charge of 0 the defect can capture an electron from the conduction-band bottom, which frees 1.72 eV. The atoms then move, by 1.2 amu^½ Å in mass-weighted distance, and give 0.68 eV to phonons, so the emission peaks at 1.04 eV. Of that relaxation, 0.29 eV is the correction for the cell's size, mostly for the ions' polarisation beyond it. The motion and its forces are only those within the cell. By the forces that set off that motion, the phonons' mean energy is 68 meV, and so the Huang–Rhys factor is 10. That makes the band 0.51 eV wide at half its height in the cold, and 0.55 eV at 300 K. The two states' parabolas cross 0.39 eV up, which is the classical barrier to capture without light. Any error in HSE06's gap passes into these energies. Stiff modes rule the phonons' mean energy, so the Huang–Rhys factor is a lower bound. This isn't the light of a transition within Co's own d or f shells, which wasn't calculated. This hybrid's light, as it's calculated here, wasn't checked against measurement.", "Where Co has a partly filled d or f shell, its levels are less sure, since its starting structures and spins come from semilocal functionals, and a hybrid too can misplace such a shell. The search stops at a charge of −1, though the defect may have room for more electrons. So a level may be missing where the Fermi level is high. Runs beyond it were made, but some didn't settle or moved atoms too far out for this cell.", "These further numbers aren't settled. Another state at a charge of +3 isn't counted, since a carrier is held only weakly or loosely, and a distortion that wasn't calculated might trap it. If it is counted, then by HSE06's own states, at +3, +1, 0 and −1, (+3/0) lies 0.37 eV above the valence-band top, and the uncounted state at a charge of +3 misses being stable by 0.92 eV. The energy of so spread a hole depends on the cell. At its one k-point, the perfect crystal's highest filled level lies 0.04 eV below the valence-band top, and the hole gains up to 0.10 eV by exchange with itself.", "HSE06 often makes so wide a gap too narrow, by a few tenths of an eV or, in the widest, by over 2 eV, so levels may lie further from one edge or both than is given, and one just inside the true gap may be missed.", "The search can miss holes that are trapped on separate anions, and the hybrid was given a further start for them only where its notes say so, on one choice of atoms. So a state with several holes may lie lower than any here, by some tenths of an eV or more, which would move or add levels on the valence band's side.", "At a charge of +3, some of the holes are in a bond between the host's own O atoms. In HSE06 the lowest such bond that we found in the perfect crystal, calculated likewise, has its own level (+2/0) 0.03 eV above the valence-band top."], "on DD-RSH-CAM": ["Our DFT code then relaxed the perfect cell and ten of the defect's structures in DD-RSH-CAM, on the same lattice. The perfect cell's atoms moved by up to 0.04 Å, which gained 0.55 eV, and the defect's structures were given the same moves beforehand. The valence-band top and the gap of 4.78 eV are DD-RSH-CAM's by our DFT code for the crystal's own cell, whose atoms were relaxed likewise, but on a k-mesh and with its symmetry kept. That widened the gap by 0.08 eV. DD-RSH-CAM's share of exact exchange falls from 100% at short range to 24% at long range, which is the inverse of the crystal's electronic permittivity, and is half way between at 0.3 Å.", "The study in r²SCAN has these doubts. At a charge of +3, but for the move of the valence-band top to HSE06's, holes are bound hardly more deeply than a lone one is in the perfect crystal, if at all. So that charge isn't counted. But it may be real, since it has a new bond between the host's own O atoms, which in r²SCAN came out 0.36 eV lower than the lowest that we found in the perfect crystal. Whether a charge more positive than +1 is stable isn't known, since that turns on an energy that this method can't give. The hybrid started only from its structures and what those became in the other hybrid, so a level beside a charge of +3 isn't settled here either.", "At each structure's end our DFT code searched for a lower electronic state, with the net spin free. The atoms were held in that search, so it can miss a state that is lower only once they have moved. At a charge of +3 the state that counts is that search's, with two unpaired electrons, and lies 3.37 eV below the state with no net spin from which the search began, which is part of its gain on relaxing. At a charge of +1 the state that counts is that search's, with six unpaired electrons, and lies 0.16 eV below the state with two unpaired electrons from which the search began, which is part of its gain on relaxing. At a charge of 0 the state that counts is that search's, with three unpaired electrons, and lies 1.01 eV below the state with one unpaired electron from which the search began, which is part of its gain on relaxing. At a charge of −1 the state that counts is that search's, with four unpaired electrons, and lies 1.28 eV below the state with no net spin from which the search began, which is part of its gain on relaxing.", "At a charge of +3 the defect was also relaxed from the structure and spin that it has in HSE06, which gave no clearly lower state that it holds tightly. At a charge of +1 the defect was also relaxed from the structure and spin that it has in HSE06, which gave no clearly lower state that it holds tightly. At a charge of 0 the defect was also relaxed from the structure and spin that it has in HSE06, which gave no clearly lower state that it holds tightly. At a charge of −1 the defect was also relaxed from the structure and spin that it has in HSE06, which gave no clearly lower state that it holds tightly.", "With r²SCAN, VASP also relaxed the states that are stable or nearly so in a larger supercell, of 280 atoms whose images lie 16.2 Å apart, and corrected them likewise. That changed their energies by −0.19 eV at +3, −0.06 eV at +1, −0.03 eV at 0 and −0.04 eV at −1. DD-RSH-CAM wasn't run in that cell, and its energies at those charges are given the same changes. Any other charge takes the change of the nearest one that was repeated.", "As the Fermi level rises through the gap, the defect's charge seems to go from +3 to +1, then 0, then −1. (+3/+1) isn't settled: at a charge of +2, a further electron may well be held like the one before it, but this method can't show by how much. Whatever that state's energy, the charges +3 and +1 cross 1.58 eV above the valence-band top and 3.20 eV below the conduction-band bottom. The charge of +1 may not be stable at all, since the state at a charge of +2 may lie lower. (+1/0) lies 1.76 eV above the valence-band top and 3.02 eV below the conduction-band bottom. (0/−1) lies 2.03 eV above the valence-band top and 2.75 eV below the conduction-band bottom.", "Counting from the valence-band top, the study from r²SCAN's energies, in HSE06's gap of 3.3 eV, has (+3/+1) unsettled at 0.09 eV; (+1/0) at 0.96 eV; (0/−1) at 1.99 eV. That puts (+1/0) 2.31 eV and (0/−1) 1.28 eV below HSE06's conduction-band bottom. Not all of that study's levels are settled.", "At a charge of −1, with four unpaired electrons and 86% of the atoms' spin on one Co, it has 6 O at 1.95 to 2.06 Å, where Sn had 6 O at 2.01 to 2.09 Å. At a charge of 0, with three unpaired electrons and 71% of the atoms' spin on one Co, it has 6 O at 1.89 to 2.13 Å, where Sn had 6 O at 2.01 to 2.09 Å. At a charge of +3, with two unpaired electrons and 56% of the atoms' spin on one Co, it has 4 O at 1.85 to 1.89 Å, where Sn had 6 O at 2.01 to 2.09 Å (of which 2 O are now 2.63 Å away), and lies 0.6 Å off the site, and 2 O atoms have moved 1.0 to 1.1 Å off their sites, and two O have formed a bond of 1.17 Å.", "The defect's own relaxation in DD-RSH-CAM gained 4.52 eV at +3, 1.68 eV at +1, 1.17 eV at 0 and 1.30 eV at −1.", "At a charge of 0 the defect can capture an electron from the conduction-band bottom, which frees 2.75 eV. The atoms then move, by 3.4 amu^½ Å in mass-weighted distance, and give 1.50 eV to phonons, so the emission peaks at 1.25 eV. Of that relaxation, 0.29 eV is the correction for the cell's size, mostly for the ions' polarisation beyond it. The motion and its forces are only those within the cell. By the forces that set off that motion, the phonons' mean energy is 45 meV, and so the Huang–Rhys factor is 34. That makes the band 0.61 eV wide at half its height in the cold, and 0.73 eV at 300 K. The two states' parabolas cross 0.26 eV up, which is the classical barrier to capture without light. Any error in DD-RSH-CAM's gap passes into these energies. Stiff modes rule the phonons' mean energy, so the Huang–Rhys factor is a lower bound. This isn't the light of a transition within Co's own d or f shells, which wasn't calculated. This hybrid's light, as it's calculated here, wasn't checked against measurement.", "Where Co has a partly filled d or f shell, its levels are less sure, since its starting structures and spins come from semilocal functionals, and a hybrid too can misplace such a shell. The search stops at a charge of −1, though the defect may have room for more electrons. So a level may be missing where the Fermi level is high. Runs beyond it were made, but some didn't settle or moved atoms too far out for this cell.", "In our tests on oxides of Zn, Cd or main-group metals, DD-RSH-CAM's gap was usually wider than the measured one, in nine of them by 0.7 eV on average. So this gap may be too wide, and levels may lie nearer one edge or both than is given.", "The search can miss holes that are trapped on separate anions, and the hybrid was given a further start for them only where its notes say so, on one choice of atoms. So a state with several holes may lie lower than any here, by some tenths of an eV or more, which would move or add levels on the valence band's side.", "At a charge of +3, some of the holes are in a bond between the host's own O atoms. In DD-RSH-CAM the lowest such bond that we found in the perfect crystal, calculated likewise, has its own level (+2/0) 1.11 eV above the valence-band top."]}, "run_times": ["HSE06 single point, with a search for lower states, in our DFT code (112 atoms): 18 s on one H100.", "HSE06 relaxation, with a search for lower states, in our DFT code (112 atoms): 21 s on one H200.", "HSE06 band edges of the host in our DFT code (28 atoms): 30 s on 16 vCPUs (AMD EPYC).", "HSE06 relaxation of the host's own cell in our DFT code (28 atoms): 87 s on 8 vCPUs (AMD EPYC).", "HSE06 band edges of the host in our DFT code (28 atoms): 61 s on 8 vCPUs (AMD EPYC).", "HSE06 relaxation, with a search for lower states, in our DFT code, 10 runs (112 atoms): 1,722 to 6,208 s each on 16 vCPUs (AMD EPYC, Intel Xeon).", "DD-RSH-CAM single point, with a search for lower states, in our DFT code, 2 runs (112 atoms): 419 to 3,854 s each on 16 vCPUs (AMD EPYC, Intel Xeon).", "DD-RSH-CAM relaxation, with a search for lower states, in our DFT code, 11 runs (112 atoms): 544 to 18,409 s each on 16 vCPUs (AMD EPYC, Intel Xeon).", "DD-RSH-CAM band edges of the host in our DFT code (28 atoms): 41 s on 16 vCPUs (AMD EPYC).", "DD-RSH-CAM relaxation of the host's own cell in our DFT code (28 atoms): 169 s on 8 vCPUs (Intel Xeon).", "DD-RSH-CAM band edges of the host in our DFT code (28 atoms): 123 s on 8 vCPUs (AMD EPYC).", "HSE06 single point, with a search for lower states, in our DFT code (112 atoms): 320 s on 16 vCPUs (Intel Xeon).", "HSE06 single point of a reference in our DFT code, 2 runs (2 atoms): 22 to 372 s each on 8 vCPUs (AMD EPYC).", "r²SCAN single point, with a search for lower states, in our DFT code, 5 runs (112 atoms): 63 to 821 s each on 16 vCPUs (AMD EPYC, Intel Xeon).", "r²SCAN single point of a reference in our DFT code, 2 runs (2 atoms): 3 to 17 s each on 8 vCPUs (AMD EPYC).", "G₀W₀ of the host in our DFT code (28 atoms): 31 s on 16 vCPUs (AMD EPYC).", "G₀W₀ of a doped supercell in our DFT code (112 atoms): 122 s on 16 vCPUs (AMD EPYC)."]}